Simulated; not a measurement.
{"formula": "MoNi6Sb", "space_group": "Pmm2", "property": "plasma frequency and Fermi velocity", "method": {"name": "r²SCAN", "program": "The DFT code and BoltzTraP2 26.3.1", "known_error": "In our tests on 28 metals, its plasma frequencies missed the measured ones by 13% in the median and were mostly too high, most of all in the magnets Fe and FeSn, at 1.7 and 2.6 times the measured."}, "notes": ["BoltzTraP2 interpolated the bands from 888 irreducible k-points. The sums over the Fermi surface are at 300 K, without spin–orbit coupling. The plasma frequency is Drude's, unscreened. All electrons are taken to have one mean free path λ, which isn't calculated. Correlations that make electrons heavier are left out."], "values": {"plasma_frequency_eV": 3.14, "rms_fermi_velocity_1e5_m_per_s": 2.45, "resistivity_times_mean_free_path_1e-16_ohm_m2": 13.3, "lowest_plasma_frequency_eV": 2.57, "highest_plasma_frequency_eV": 3.73, "resistivity_times_mean_free_path_along_best_axis_1e-16_ohm_m2": 9.38, "resistivity_times_mean_free_path_along_worst_axis_1e-16_ohm_m2": 19.2}, "structure": {"cell": {"a": 4.227, "b": 5.105, "c": 4.452}, "sites": [["Mo", "1a", 0, 0, 0], ["Ni", "1b", 0, 0.5, 0.0131], ["Ni", "1c", 0.5, 0, 0.6724], ["Ni", "2g", 0, 0.2458, 0.4927], ["Ni", "2h", 0.5, 0.2419, 0.1711], ["Sb", "1d", 0.5, 0.5, 0.6747]], "relaxed_in": "r²SCAN", "starting_structure": "a calculated one from the Open Quantum Materials Database"}, "ground_state": {"method": "r²SCAN", "program": "dft", "energy_above_hull_meV_per_atom": 58, "magnetic_order": "none"}, "notes_on_the_results": {"notes": ["The plasma frequency is 3.73 eV along b, 3.01 along a and 2.57 along c, with a root mean square of 3.14. On their own k-mesh, these sums have 0.76 states per eV and atom at the Fermi level.", "The resistivity times λ is 9.38 × 10⁻¹⁶ Ω m² along b, 14.8 along a and 19.2 along c, with a harmonic mean of 13.3."]}, "run_times": {"this_property": ["r²SCAN single point with band energies (8 atoms, 490 k-points, bands at 144 k-points): 26 s on 4 vCPUs (AMD EPYC).", "r²SCAN single point with band energies, 4 runs (8 atoms, 490 k-points): from 16 s (bands at 320 k-points) to 36 s (bands at 888 k-points) on 16 vCPUs (AMD EPYC), summing to 90 s.", "BoltzTraP2, band interpolation and Boltzmann transport, 3 runs (8 atoms, 5 bands): from 3 s (144 irreducible k-points) to 8 s (888 irreducible k-points) on 4 vCPUs (AMD EPYC), summing to 15 s.", "Together these used 27 vCPU-minutes."]}}